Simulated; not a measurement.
{"formula": "RbCuZrTe3", "space_group": "P2_1/m", "property": "relaxed structure and formation energy", "method": {"name": "r²SCAN+rVV10", "program": "dft"}, "notes": ["A learned potential took the relaxation's first steps, and DFT finished it. No distortion of lower symmetry was looked for, except any that an order of spins or orbitals brings, so the crystal may be unstable against one.", "The values with spin–orbit coupling rest on a further run, with no atom moved. All the others leave it out. The states at the Fermi level that it has with the coupling are averaged over about 0.1 eV.", "The hull is built from a list of measured and predicted phases of these elements, in the same method. Most of those were relaxed by a learned potential and then loosely by DFT, which in a few left the potential's cell as it was.", "In our tests the cohesive energies of 22 transition metals missed by 0.4 eV per atom on average, and a compound carries its elements' errors in proportion.", "A label such as Te1 counts that element's sites, in the structure's order.", "The formation energy is relative to bcc Rb, fcc Cu, ω-Zr (lower in r²SCAN+rVV10 than its usual form) and trigonal Te.", "Our list of phases has no other structure of this formula, so none was compared.", "r²SCAN+rVV10 puts Cu's and Ag's filled d levels too high, so such a compound's gap is typically 0.6 to 1.1 eV too narrow, and can close.", "With spin–orbit coupling a gap in r²SCAN+rVV10 is usually too narrow, so it needn't be nearer the real one than the gap without."], "caution": "Some of these results are doubtful; see the notes after them.", "structure": {"cell": {"a": 9.531, "b": 4.159, "c": 10.331, "beta": 112.85}, "sites": [["Rb", "2e", 0.2334, 0.25, 0.2604], ["Cu", "2e", 0.0854, 0.25, 0.602], ["Zr", "2e", 0.6954, 0.25, 0.1666], ["Te", "2e", 0.1058, 0.25, 0.861], ["Te", "2e", 0.531, 0.25, 0.8532], ["Te", "2e", 0.7834, 0.25, 0.4598]], "relaxed_in": "r²SCAN+rVV10", "before_relaxation": {"source": "a calculated one from the Alexandria database", "space_group": "P2_1/m", "cell": {"a": 9.742, "b": 4.179, "c": 10.61, "beta": 114.08}, "sites": [["Rb", "2e", 0.2339, 0.25, 0.258], ["Cu", "2e", 0.0873, 0.25, 0.602], ["Zr", "2e", 0.6945, 0.25, 0.1694], ["Te", "2e", 0.1095, 0.25, 0.857], ["Te", "2e", 0.5318, 0.25, 0.8578], ["Te", "2e", 0.7838, 0.25, 0.4596]]}}, "values": {"formation_energy_eV_per_atom": -0.949, "energy_above_hull_meV_per_atom": 0, "cohesive_energy_eV_per_atom": 4.02, "band_gap_eV": 0.14, "gap_is_direct": false, "least_direct_gap_eV": 0.19, "density_g_per_cm3": 5.48, "volume_Å3_per_atom": 31.45, "magnetic_order": "none", "formation_energy_with_spin_orbit_eV_per_atom": -0.942, "band_gap_with_spin_orbit_eV": 0.0, "states_at_fermi_level_with_spin_orbit_per_eV_per_atom": 0.03, "dimensions_of_bonding": 3, "is_polar": false, "nearest_neighbours_Å": {"Cu–Te": 2.61, "Zr–Te": 2.81, "Rb–Te": 3.58}, "neighbours": {"Rb": "7 Te at 3.58 to 3.82 Å", "Cu": "4 Te (1 at 2.61, 2 at 2.63 and 1 at 2.68 Å), 2 Cu at 2.96 Å and 2 Zr at 3.24 Å [CuTe₄ tetrahedron, angles 101 to 113°]", "Zr": "6 Te at 2.81 to 3.00 Å and 2 Cu at 3.24 Å [ZrTe₆ octahedron, angles 82 to 100°]", "Te1": "1 Cu at 2.61 Å, 2 Zr at 2.90 Å and 3 Rb (2 at 3.63 and 1 at 3.82 Å)", "Te2": "3 Zr (2 at 2.95 and 1 at 3.00 Å) and 2 Rb at 3.58 Å", "Te3": "3 Cu (2 at 2.63 and 1 at 2.68 Å), 1 Zr at 2.81 Å and 2 Rb at 3.61 Å"}, "lowest_mixture_of_other_formulas": [{"formula": "Rb2Cu2ZrTe4", "space_group": "C222", "share_of_atoms": 0.75, "formation_energy_eV_per_atom": -0.875, "structure_is_from": "OQMD"}, {"formula": "ZrTe2", "space_group": "P-3m1", "share_of_atoms": 0.25, "formation_energy_eV_per_atom": -1.057, "structure_is_from": "the Materials Project"}], "energy_above_that_mixture_meV_per_atom": -29}, "notes_on_the_results": {"notes": ["With a gap as narrow as this crystal's, r²SCAN+rVV10 can put the wrong valley lowest, as it does in Ge.", "Through its 4 Te, Cu shares edges with 2 Cu and 2 Zr, and corners with 2 Cu (Cu–Te–Cu 105°) and 1 Zr. Through its 6 Te, Zr shares edges with 2 Cu and 4 Zr, and a corner with 1 Cu. That count leaves out Rb.", "No moments survive from a start with parallel spins.", "The band gap is indirect, from Γ to the zone-boundary point k = (0, 0, 0.5). The least direct gap lies at Γ. Here k is in the reciprocal axes of the conventional cell.", "With spin–orbit coupling any gap is at most 0.03 eV."], "on_the_method": {"known_error": "On compounds with a large volume per atom in our tests, it missed measured formation enthalpies by 0.06 eV per atom and volumes by 1.7% on average. Its competing phases and elements may have used any of our builds. Put on one zero, their energies agreed within 0.13 meV per atom in nine of ten, but about one magnetic run in fifty ended in another state."}}, "run_times": {"relaxation_and_ground_state": ["The learned potential PET-MAD, first guess at the structure, which DFT may not use (12 atoms): 10 s on 4 vCPUs (AMD EPYC).", "r²SCAN+rVV10 single point, 4 runs (12 atoms): from 11 s (36 k-points, light settings) to 36 s (36 k-points) on 4 vCPUs (Intel Xeon), summing to 98 s.", "r²SCAN+rVV10 single point, 2 runs (12 atoms): 8 s (120 k-points) and 20 s (128 k-points) on 16 vCPUs (Intel Xeon).", "r²SCAN+rVV10 relaxation (12 atoms, 63 k-points, 6 steps): 32 s on 16 vCPUs (Intel Xeon).", "r²SCAN+rVV10 single point with band energies, 3 runs (12 atoms, 60 k-points): from 9 s (bands at 10 k-points) to 22 s (bands at 120 k-points) on 16 vCPUs (Intel Xeon), summing to 44 s.", "r²SCAN+rVV10+SOC single point with band energies (12 atoms, 36 k-points, bands at 14 k-points): 14 s on 16 vCPUs (AMD EPYC).", "r²SCAN+rVV10+SOC single point with density of states (12 atoms, 63 k-points, 504-point k-mesh for the density of states): 10 min on 16 vCPUs (Intel Xeon).", "Together these used 3.4 vCPU-hours."]}}